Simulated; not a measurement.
{"formula": "K2FeIO6", "space_group": "Fm-3m", "property": "magnetic ground state among collinear orders", "method": {"name": "r²SCAN", "program": "dft", "known_error": "On insulators without a U in our tests, it told rightly whether a magnet has a net moment or is an antiferromagnet in 124 of 135, missed measured ordered moments by 0.4 μB on average, and gave an order to 9 of 22 that really have none. Its competing phases and elements may have used any of our builds. Put on one zero, their energies agreed within 0.13 meV per atom in nine of ten, but about one magnetic run in fifty ended in another state."}, "notes": ["The moments are spins alone, and a site's is that within a sphere whose radius is about 0.4 of its atom's shortest bond.", "The values with spin–orbit coupling rest on a further run, with no atom moved and the spins started along c. All the others leave it out."], "caution": "Some of these results are doubtful; see the notes after them.", "structure": {"cell": {"a": 7.84}, "sites": [["K", "8c", 0.25, 0.25, 0.25], ["Fe", "4a", 0, 0, 0], ["I", "4b", 0.5, 0.5, 0.5], ["O", "24e", 0.2588, 0, 0]], "relaxed_in": "r²SCAN", "starting_structure": "a calculated one from the Alexandria database"}, "values": {"magnetic_order": "antiferromagnetic", "kind_of_order_is_decided_in_this_method": true, "net_moment_μB_per_formula_unit": 0.0, "site_moments_μB": {"Fe": [3.86, -3.86], "O": [0.08, -0.08, 0.04, -0.04]}, "with_spin_orbit": {"sizes_of_spin_moments_μB": {"Fe": 3.86}}, "without_it_on_the_same_k_points": {"sizes_of_spin_moments_μB": {"Fe": 3.86}}, "list_of_orders": [{"order": "the ground state's order (spins opposed in 2/3 of the Fe–Fe pairs at 5.55 Å)", "energy_meV_per_magnetic_atom": -94}, {"order": "spins opposed in half of the Fe–Fe pairs at 5.55 Å", "energy_meV_per_magnetic_atom": -67}, {"order": "parallel spins", "energy_meV_per_magnetic_atom": 0}, {"order": "no moments", "energy_meV_per_magnetic_atom": 3042}]}, "ground_state": {"method": "r²SCAN", "program": "dft", "energy_above_hull_meV_per_atom": 60}, "notes_on_the_results": {"notes": ["By their coarse meshes of k-points, the list's energies can be several meV off.", "Spins are opposed in 2/3 of the Fe–Fe pairs at 5.54 Å and in none at 7.84 Å. The spins form alternating (100) layers, 3.9 Å apart.", "This is the lowest state found from four collinear starts. The list's distances and energies, per Fe, are from rougher runs with fewer k-points, on the structure relaxed from parallel spins. With the two compared states relaxed and with the full k-points, this state lies 97 meV per Fe below parallel spins. In the list, the state at +3042 is a metal.", "In its magnetic order, a distortion strains the crystal by up to 0.2%, which is averaged out in the structure that is given.", "Without a U, the gap in r²SCAN of a compound with moments on an open d shell can be several times too narrow."]}}